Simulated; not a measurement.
{"formula": "LiV3Cl8", "space_group": "R-3m", "property": "electric field gradients and quadrupole couplings", "method": {"name": "r²SCAN+U+rVV10 (U = 1 eV on V)", "program": "our DFT code", "known_error": "In our tests on 74 crystals, none a known magnet or with a U, 83 quadrupole couplings lay typically 10% from the measured ones, but small ones can be far off, and in four salts with nearly degenerate d orbitals Fe's Mössbauer splittings were mostly 1.6 to 3 times too large."}, "notes": ["The gradients are for atoms at rest. Vzz is the tensor's principal value of largest size. A coupling is the size of eQVzz/h, for the isotope's tabulated quadrupole moment Q (Stone, IAEA, INDC(NDS)-0833, 2021). A site's number counts its element's sites in the structure's order.", "The gradients are those of the magnetic state, whose order, uneven filling of the orbitals or slight distortion can give a site a gradient or an asymmetry that the structure's symmetry forbids. Where it makes a site's atoms differ, the largest is given. An NQR line leaves out the hyperfine field of that order, which would split it.", "The remaining notes are on the crystal's structure and ground state.", "r²SCAN+U+rVV10 can choose the wrong magnetic order, or give one to a crystal that really has none."], "caution": "Some of these results are doubtful; see the notes after them.", "values": {"sites": {"Li": {"Vzz_1e21_V_per_m2": 0.0}, "V": {"Vzz_1e21_V_per_m2": -1.78, "asymmetry": 0.59, "isotope": "51V", "quadrupole_coupling_size_MHz": 2.24, "highest_NQR_line_MHz": 0.463}, "Cl1": {"Vzz_1e21_V_per_m2": -2.56, "asymmetry": 0.0, "Vzz_axis": "along c", "isotope": "35Cl", "quadrupole_coupling_size_MHz": 5.05, "highest_NQR_line_MHz": 2.53}, "Cl2": {"Vzz_1e21_V_per_m2": -5.14, "asymmetry": 0.69, "Vzz_axis": "towards a neighbouring Li", "isotope": "35Cl", "quadrupole_coupling_size_MHz": 10.2, "highest_NQR_line_MHz": 5.47}}}, "structure": {"cell": {"a": 7.179, "c": 17.241}, "sites": [["Li", "3a", 0, 0, 0], ["V", "9e", 0.5, 0, 0], ["Cl", "6c", 0, 0, 0.2529], ["Cl", "18h", 0.1613, 0.8387, 0.5894]], "relaxed_in": "r²SCAN+U+rVV10 (U = 1 eV on V)", "starting_structure": "a guess, made by putting other elements into another crystal's structure, and relaxing or resizing it with learned potentials"}, "ground_state": {"method": "r²SCAN+U+rVV10", "program": "our DFT code", "energy_above_hull_meV_per_atom": 0, "magnetic_order": "ferromagnetic", "kind_of_order_is_decided_in_this_method": false}, "repeats": [{"of": "a calculation of field gradients", "report": ["Electric field gradients at Cl, by VASP in r²SCAN+U+rVV10, for the crystal at rest. Vzz is the tensor's principal value of largest size, in 10²¹ V/m², and η its asymmetry. C_Q is the size of eQVzz/h, for ³⁵Cl, which has spin 3/2 and Q = −81.7 mb. Every atom is held where it was in our DFT code's calculation of the field gradients.", "Cl1: Vzz = −2.43 along c and η = 0, so ³⁵Cl has C_Q = 4.81 MHz and its NQR line at 2.40 MHz.", "Cl2: Vzz = −5.01 towards a neighbouring Li and η = 0.67, so ³⁵Cl has C_Q = 9.90 MHz and its NQR line at 5.31 MHz.", "Of these sites Cl2 counts, since its gradient is the largest.", "Vzz at other sites: Li −0.01, V −1.64.", "VASP can't search for the lowest filling of the d orbitals, so it was started from the one that our DFT code found, and kept that.", "In our tests in r²SCAN, gradients of over 10²¹ V/m² differed between the two codes by 2.5% in the median, and by 14% or more at one site in ten.", "The number of sites follows from the structure, which the repeat holds, so it isn't checked."], "run_times": {"this_calculation": ["Our DFT code, r²SCAN+U+rVV10 single point, 4 runs (12 atoms, spin-polarised): from 8 s (3×3×3 k-mesh, light settings) to 28 s (50 k-points) on 4 vCPUs (Intel Xeon), summing to 60 s.", "Our DFT code, r²SCAN+U+rVV10 single point (12 atoms, 7×7×7 k-mesh, spin-polarised): 8 s on 16 vCPUs (AMD EPYC).", "Our DFT code, r²SCAN+U+rVV10 search for the lowest filling of the orbitals, 2 runs (12 atoms, 2×2×2 k-mesh, spin-polarised, light settings): 20 to 66 s each on 4 vCPUs (Intel Xeon)."]}}], "notes_on_the_results": {"notes": ["By Löwdin's projections, Cl1's p orbital along the axis of Vzz holds 1.85 electrons, and the two across it 1.81 each on average; Cl2's p orbital along the axis of Vzz holds 1.90 electrons, and the two across it 1.81 each on average. These counts move charge from anions to cations, so they compare only between sites with like neighbours, and to about 0.03 electron. In our tests an imbalance of under 0.2 electron followed the gradient poorly.", "At Li, Vzz is under 0.005 in size, and is counted as zero.", "At V, a coarser mesh of k-points may change the gradient by up to a quarter, or by 0.04 × 10²¹ V/m² where it is small.", "The remaining notes are on the crystal's structure and ground state.", "The crystal's relaxation began in space group C2/m with 12 atoms in the primitive cell, and ended within 0.03 Å of the higher symmetry of space group R-3m.", "The magnetic order is undecided, since the lowest states are too close to rank with confidence.", "The electrons with a U may settle in several states, and this is the lowest that a search found in this cell.", "The ground state's Fermi level lies about 0.2 eV below a gap of about 2.4 eV, with 1 hole between them for every 12 atoms.", "The crystal comes out as a metal with its U, which suits insulators: a U favours moments, and an order of charges or orbitals that would open a gap can be missed."]}, "run_times": {"this_property": ["Our DFT code, r²SCAN+U+rVV10 single point with electric field gradients, 2 runs (12 atoms, spin-polarised): 15 s (7×7×7 k-mesh) and 63 s (9×9×9 k-mesh) on 16 vCPUs.", "Our DFT code, r²SCAN+U+rVV10 single point (12 atoms, 8×8×8 k-mesh, spin-polarised): 31 s on 16 vCPUs (AMD EPYC).", "Together these used 29 vCPU-minutes."]}}